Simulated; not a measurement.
{"formula": "Zr3TiZn8", "space_group": "P3m1", "property": "electric field gradients and quadrupole couplings", "method": {"name": "r²SCAN", "program": "dft", "known_error": "In our tests on 74 crystals, none a known magnet or with a U, 83 quadrupole couplings lay typically 10% from the measured ones, but small ones can be far off, and in four salts with nearly degenerate d orbitals Fe's Mössbauer splittings were mostly 1.6 to 3 times too large."}, "notes": ["The gradients are for atoms at rest. Vzz is the tensor's principal value of largest size. A coupling is the size of eQVzz/h, for the isotope's tabulated quadrupole moment Q (Stone, IAEA, INDC(NDS)-0833, 2021). A site's number counts its element's sites in the structure's order.", "The gradients are those of the magnetic state, whose order, uneven filling of the orbitals or slight distortion can give a site a gradient or an asymmetry that the structure's symmetry forbids. Where it makes a site's atoms differ, the largest is given. An NQR line leaves out the hyperfine field of that order, which would split it.", "The remaining notes are on the crystal's structure and ground state.", "r²SCAN can give a metal moments that are too large, or that the real one lacks, and can choose the wrong order."], "caution": "Some of these results are doubtful; see the notes after them.", "values": {"sites": {"Zr1": {"Vzz_1e21_V_per_m2": -0.09, "asymmetry": 0.0, "isotope": "91Zr", "quadrupole_coupling_size_MHz": 0.384, "highest_NQR_line_MHz": 0.115}, "Zr2": {"Vzz_1e21_V_per_m2": 0.68, "asymmetry": 0.0, "isotope": "91Zr", "quadrupole_coupling_size_MHz": 2.89, "highest_NQR_line_MHz": 0.866}, "Zr3": {"Vzz_1e21_V_per_m2": 1.45, "asymmetry": 0.0, "isotope": "91Zr", "quadrupole_coupling_size_MHz": 6.18, "highest_NQR_line_MHz": 1.85}, "Ti": {"Vzz_1e21_V_per_m2": -0.15, "asymmetry": 0.0, "isotope": "49Ti", "quadrupole_coupling_size_MHz": 0.908, "highest_NQR_line_MHz": 0.195}, "Zn1": {"Vzz_1e21_V_per_m2": 3.31, "asymmetry": 0.0, "Vzz_axis": "along c", "isotope": "67Zn", "quadrupole_coupling_size_MHz": 9.78, "highest_NQR_line_MHz": 2.93}, "Zn2": {"Vzz_1e21_V_per_m2": 2.12, "asymmetry": 0.0, "Vzz_axis": "along c", "isotope": "67Zn", "quadrupole_coupling_size_MHz": 6.25, "highest_NQR_line_MHz": 1.88}, "Zn3": {"Vzz_1e21_V_per_m2": 3.61, "asymmetry": 0.52, "Vzz_axis": "at 31° to its shortest bond (to Zn)", "isotope": "67Zn", "quadrupole_coupling_size_MHz": 10.6, "highest_NQR_line_MHz": 3.05}, "Zn4": {"Vzz_1e21_V_per_m2": 3.21, "asymmetry": 0.19, "Vzz_axis": "at right angles to c", "isotope": "67Zn", "quadrupole_coupling_size_MHz": 9.48, "highest_NQR_line_MHz": 2.82}}}, "structure": {"cell": {"a": 5.179, "c": 8.34}, "sites": [["Zr", "1a", 0, 0, 0], ["Zr", "1a", 0, 0, 0.3718], ["Zr", "1b", "1/3", "2/3", 0.5094], ["Ti", "1b", "1/3", "2/3", 0.8724], ["Zn", "1c", "2/3", "1/3", 0.44], ["Zn", "1c", "2/3", "1/3", 0.939], ["Zn", "3d", 0.4952, 0.5048, 0.1868], ["Zn", "3d", 0.8374, 0.1626, 0.6908]], "relaxed_in": "r²SCAN", "starting_structure": "a calculated one from the Alexandria database"}, "ground_state": {"method": "r²SCAN", "program": "dft", "energy_above_hull_meV_per_atom": 8, "magnetic_order": "ferromagnetic"}, "notes_on_the_results": {"notes": ["At Zr1, Zr2, Zr3 and Ti, a coarser mesh of k-points may change the gradient by up to a quarter, or by 0.04 × 10²¹ V/m² where it is small.", "The remaining notes are on the crystal's structure and ground state.", "Another structure of this formula, one from the Materials Project in space group R3m, lies 6 meV per atom below the crystal."]}, "run_times": {"this_property": ["r²SCAN single point with electric field gradients, 2 runs (12 atoms, spin-polarised): 59 s (576 k-points) and 77 s (1,176 k-points) on 16 vCPUs (AMD EPYC)."]}}